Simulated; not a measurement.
{"formula": "Mn3O2F4", "space_group": "C2", "property": "band gap", "method": {"name": "HSE06, without phonons or spin–orbit coupling", "program": "dft", "known_error": "In our tests on 44 magnetic insulators of 3d metals, HSE06 missed the measured gap, mostly an edge of absorption, by 0.7 eV on average, and was usually too wide."}, "notes": ["The least direct gap is taken within one spin.", "HSE06's band edges were sought on its k-mesh, at points where the ground state's bands lie at or near their edges, and where its own levels pointed to a narrower gap. So a place that symmetry doesn't fix is usually taken from those bands, and is only rough.", "HSE06 can hold up moments and open a false gap in a compound that is really a metal, as many with one d electron or a mixed valence are.", "Coordinates of k are in the reciprocal axes of the conventional cell.", "The remaining notes are on the crystal's structure and ground state.", "r²SCAN+U can choose the wrong magnetic order, or give one to a crystal that really has none."], "structure": {"cell": {"a": 6.579, "b": 6.572, "c": 9.642, "beta": 91.41}, "sites": [["Mn", "2a", 0, 0.0016, 0], ["Mn", "2b", 0, 0.5, 0.5], ["Mn", "4c", 0.0061, 0.9645, 0.6756], ["Mn", "4c", 0.03, 0.5034, 0.1742], ["O", "4c", 0.0135, 0.6783, 0.329], ["O", "4c", 0.1823, 0.9879, 0.8323], ["F", "2a", 0, 0.3159, 0], ["F", "2a", 0, 0.6953, 0], ["F", "4c", 0.0075, 0.265, 0.3398], ["F", "4c", 0.1875, 0.9677, 0.4863], ["F", "4c", 0.2277, 0.9922, 0.1638]], "relaxed_in": "r²SCAN+U (U = 1.7 eV on Mn)", "starting_structure": "a calculated one from the Materials Project"}, "values": {"band_gap_eV": 0.96, "gap_type": "indirect", "valence_top_at": "near k = (0, 0.72, 0.5)", "conduction_bottom_at": "near k = (0.15, 0, −0.2)", "least_direct_gap_eV": 1.04, "least_direct_gap_at": "near k = (0.07, 0, −0.35)", "sizes_of_the_largest_moments_within_atomic_spheres_μB": {"Mn": 4.09, "F": 0.11}}, "ground_state": {"method": "r²SCAN+U", "program": "dft", "energy_above_hull_meV_per_atom": 39, "band_gap_eV": 0.25, "magnetic_order": "ferromagnetic"}, "notes_on_the_results": {"notes": ["Both edges belong to the majority spin.", "The remaining notes are on the crystal's structure and ground state.", "Another structure of this formula, one from the Materials Project in space group P4_2/mnm, lies 9 meV per atom below the crystal."]}, "run_times": {"this_property": ["HSE06 single point with band energies, 5 runs (18 atoms, 48 k-points, spin-polarised): from 64 s (bands at 5 k-points) to 2.0 min (bands at 8 k-points) on 16 vCPUs (AMD EPYC), summing to 7.2 min.", "PBEsol+U single point, 2 runs (18 atoms, 16 k-points, spin-polarised): 10 to 11 s each on 4 vCPUs (AMD EPYC).", "PBEsol+U search for the lowest filling of the orbitals (18 atoms, 16 k-points, spin-polarised, light settings): 39 s on 4 vCPUs (Intel Xeon).", "Together these used 2.0 vCPU-hours."]}}